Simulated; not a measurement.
{"formula": "ZrO2", "space_group": "Pbca", "property": "electric field gradients and quadrupole couplings", "method": {"name": "r²SCAN", "program": "dft", "known_error": "In our tests on 74 crystals, 83 quadrupole couplings of various elements lay typically 10% from the measured ones, and within 25% four times in five, though small ones can be far off."}, "notes": ["The gradients are for atoms at rest. Vzz is the tensor's principal value of largest size. A coupling is the size of eQVzz/h, for the isotope's tabulated quadrupole moment Q (Stone, IAEA, INDC(NDS)-0833, 2021). A site's number counts its element's sites in the structure's order.", "The remaining notes are on the crystal's structure and ground state.", "A crystal with this formula and space group has been made, but this one began from another, predicted structure, and needn't have the same arrangement of atoms.", "The gap in r²SCAN is typically 20 to 30% too narrow, by our tests."], "caution": "Some of these results are doubtful; see the notes after them.", "structure": {"cell": {"a": 5.552, "b": 9.986, "c": 5.778}, "sites": [["Zr", "8c", 0.1481, 0.1298, 0.0931], ["O", "8c", 0.0241, 0.732, 0.124], ["O", "8c", 0.1701, 0.5148, 0.3448]], "relaxed_in": "r²SCAN", "starting_structure": "a calculated one from the Alexandria database"}, "values": {"sites": {"Zr": {"Vzz_1e21_V_per_m2": 6.07, "asymmetry": 0.7, "isotope": "91Zr", "quadrupole_coupling_size_MHz": 25.8, "highest_NQR_line_MHz": 7.18}, "O1": {"Vzz_1e21_V_per_m2": -1.32, "asymmetry": 0.5, "Vzz_axis": "at 59° to its shortest bond (to Zr)", "isotope": "17O", "quadrupole_coupling_size_MHz": 0.816, "highest_NQR_line_MHz": 0.234}, "O2": {"Vzz_1e21_V_per_m2": 0.71, "asymmetry": 0.86, "Vzz_axis": "towards a neighbouring Zr", "isotope": "17O", "quadrupole_coupling_size_MHz": 0.441, "highest_NQR_line_MHz": 0.119}}}, "ground_state": {"method": "r²SCAN", "program": "dft", "energy_above_hull_meV_per_atom": 61, "magnetic_order": "none"}, "notes_on_the_results": {"notes": ["By Löwdin's projections, O1's p orbital along the axis of Vzz holds 1.71 electrons, and the two across it 1.66 each on average; O2's p orbital along the axis of Vzz holds 1.63 electrons, and the two across it 1.68 each on average. These counts move charge from anions to cations, so they compare only between sites with like neighbours, and to about 0.03 electron. In our tests an imbalance of under 0.2 electron followed the gradient poorly.", "Where the asymmetry is near 1, Vzz's sign and axis say little.", "The remaining notes are on the crystal's structure and ground state.", "The crystal lies 61 meV per atom above another structure of this formula, a measured one (COD 2300296) in space group P2_1/c."]}, "run_times": {"this_property": ["r²SCAN single point with electric field gradients (24 atoms, 120 k-points): 12 s on 4 vCPUs (AMD EPYC).", "r²SCAN single point (24 atoms, 120 k-points): 37 s on 4 vCPUs (AMD EPYC).", "Together these used 3.3 vCPU-minutes."]}}